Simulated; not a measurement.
{"formula": "NaInO2", "space_group": "R-3m", "property": "an insulator's quasiparticle gap, as photoemission measures it", "method": {"name": "G₀W₀, starting from the crystal as relaxed in r²SCAN", "program": "dft", "settings": {"start": "r²SCAN"}, "as_run": ["G₀W₀ from r²SCAN, by the DFT code, on the structure that r²SCAN relaxed in the DFT code, with the screening's full dependence on frequency and without spin–orbit coupling or phonons."], "by_quantity": ["band gap, least direct gap: G₀W₀ from r²SCAN"], "in_general": "One step of many-body perturbation theory corrects a starting functional's band edges for screened exchange and correlation. Excitons, phonons and spin–orbit coupling, which usually lower absorption edges, are left out. Started from r²SCAN it averaged 0.1 eV above 24 simple solids' measured gaps, and started from HSE06 0.3, scattering by 0.2. From r²SCAN, shallow filled d levels left gaps too narrow, by 1.4 eV in CuCl and 0.5 in ZnO, probably partly because our basis is incomplete. The DFT code calculates the quasiparticle levels. Our own scripts extrapolate them in plane waves and k-points, interpolate the corrections onto the crystal's denser bands, and for heavy atoms may estimate spin–orbit coupling from its effect in r²SCAN."}, "notes": ["G₀W₀ from r²SCAN, by the DFT code, on the structure that r²SCAN relaxed in the DFT code, with the screening's full dependence on frequency and without spin–orbit coupling or phonons."], "values": {"band_gap_by_G₀W₀_from_r²SCAN_in_eV": 4.23, "least_direct_gap_by_G₀W₀_from_r²SCAN_in_eV": 4.31, "excess_of_the_least_direct_gap_over_the_band_gap_by_G₀W₀_from_r²SCAN_in_eV": 0.08}, "structure": {"cell": {"a": 3.241, "c": 16.317}, "sites": [["Na", "3a", 0, 0, 0], ["In", "3b", 0, 0, 0.5], ["O", "6c", 0, 0, 0.2381]], "relaxed_in": "r²SCAN", "starting_structure": "a calculated one from the Materials Project"}, "notes_on_the_results": {"notes": ["Band gap by G₀W₀: 4.23 eV, indirect, from the zone-boundary point k = (0, 0, 1.5) to Γ. The least direct gap is 4.31 eV, at Γ. Here k is in the reciprocal axes of the conventional cell.", "In r²SCAN, G₀W₀'s two edge states lie 2.69 eV apart. With bare exact exchange in place of r²SCAN's exchange and correlation they would lie 11.1 eV apart, so screening takes back 6.9 eV. The quasiparticles' weights Z are 0.76 at the top and 0.84 at the bottom.", "Convergence: 108 k-points, with the screening and the empty bands cut off at 100 eV, give an unconverged 3.78 eV. Extrapolating the mesh, from 50 and 108 points, changes that by 0.00 eV. Extrapolating the basis, by runs with harder PAW files and cutoffs of up to 400 eV on a coarser mesh, and by a remainder that is fitted to higher cutoffs in small cells, changes it by +0.45 eV. The numerical error is about ±0.07 eV, mostly from the basis.", "Spin–orbit coupling changes r²SCAN's gap by under 0.02 eV."], "on_the_method": {"caveats": ["The numerical error is about ±0.07 eV, mostly from the basis."], "uncertainty_of_the_calculation": {"band gap": "0.07 eV"}}}, "run_times": {"this_calculation": ["G₀W₀@r²SCAN quasiparticle energies with their ground state, 6 runs (4 atoms): from 4 s (16 k-points, 129 bands, 100 eV screening cutoff) to 15 s (16 k-points, 920 bands, 400 eV screening cutoff) on 4 vCPUs (AMD EPYC), summing to 43 s.", "r²SCAN single point with band energies (4 atoms, 196 k-points, bands at 24 k-points): 3 s on 4 vCPUs (AMD EPYC).", "r²SCAN+SOC single point with band energies (4 atoms, 196 k-points, with a search for the band edges over many further k-points): 7 s on 4 vCPUs (AMD EPYC).", "Together these used 3.5 vCPU-minutes."]}}